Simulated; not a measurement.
{"formula": "Mg3In2I8", "space_group": "C2/m", "property": "orbital make-up of the electronic states", "method": {"name": "r²SCAN+rVV10, with Löwdin's projections of the states", "program": "our DFT code", "known_error": "In our tests on 61 crystals, our DFT code and VASP agreed within 0.05 eV on a centre and 1 point on a share nine times in ten, but another choice of orbitals often changes a share by 10 to 60% of itself, and typically moves a centre by 0.1 eV, or by 0.3 for an early metal's d and 0.7 for a metal's p."}, "notes": ["Our DFT code projects the states on free atoms' orbitals, made orthogonal by Löwdin's method, and our own script averages over energy, so counts and shares are approximate.", "A shell's centre is the mean energy of the middle 80% of its filled states, over all its element's atoms, and its marks are the means around their 10% and 90% points. Its count includes its share of the bonds, so a formally empty shell has one too.", "Energies are from the valence-band top, and states are counted down to −17 eV. A shell may have gaps between its marks, so its centre is a mean and needn't be a level. Weight in a distant band can pull a mark far out, and the centre too.", "The shares of the highest filled and the lowest empty state are means over any states that are degenerate with them. Those within 0.3 eV can differ, since a flatter band nearby can outweigh that state.", "The rest of the states lies in shells that aren't named, such as most elements' outer s, or in no orbital, as between the atoms. Most metals' empty p shells aren't projected on, so their neighbours' counts and shares take in part of that weight.", "These states are calculated without spin–orbit coupling, which would split I 5p and In 5p.", "The remaining notes are on the crystal's structure and ground state.", "The gap of a halide in r²SCAN+rVV10 is typically 25 to 35% too narrow, by our tests.", "With spin–orbit coupling a gap in r²SCAN+rVV10 is usually too narrow, so it needn't be nearer the real one than the gap without."], "structure": {"cell": {"a": 16.737, "b": 8.449, "c": 7.424, "beta": 107.08}, "sites": [["Mg", "2a", 0, 0, 0], ["Mg", "4h", 0, 0.26, 0.5], ["In", "4i", 0.2552, 0, 0.8345], ["I", "4i", 0.1026, 0, 0.3994], ["I", "4i", 0.3895, 0, 0.562], ["I", "8j", 0.1002, 0.2428, 0.8966]], "relaxed_in": "r²SCAN+rVV10", "starting_structure": "a calculated one from the Alexandria database"}, "values": {"filled_shells": {"In 5s": {"electrons_per_atom": 2.0, "centre_eV": -2.81, "lower_mark_eV": -4.7, "upper_mark_eV": -0.3}, "In 5p": {"electrons_per_atom": 0.9, "centre_eV": null, "lower_mark_eV": null, "upper_mark_eV": -1.6}, "I 5p": {"electrons_per_atom": 5.5, "centre_eV": -2.27, "lower_mark_eV": -4.0, "upper_mark_eV": -1.0}}, "shares_within_0.3_eV_of_the_valence_band_top_percent": {"I 5p": 62, "In 5s": 35, "In 5p": 1, "the rest": 2}, "shares_within_0.3_eV_of_the_conduction_band_bottom_percent": {"In 5p": 53, "I 5p": 9, "the rest": 38}, "shares_of_the_highest_filled_state_percent": {"I 5p": 63, "In 5s": 35, "the rest": 2}, "shares_of_the_lowest_empty_state_percent": {"In 5p": 57, "I 5p": 5, "the rest": 37}}, "ground_state": {"method": "r²SCAN+rVV10", "program": "our DFT code", "energy_above_hull_meV_per_atom": 65, "magnetic_order": "none"}, "notes_on_the_results": {"notes": ["Part of In 5p lies far down, among the s bands, which pull its lower mark down to −12.5 eV, and can pull its centre too, which comes out at −4.21 eV, so neither is given as a value."]}, "run_times": {"this_property": ["Our DFT code, r²SCAN+rVV10 single point with density of states (13 atoms, 4×4×4 k-mesh, 8×8×8 k-mesh for the density of states): 98 s on 16 vCPUs (Intel Xeon)."]}}